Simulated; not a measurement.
{"formula": "K2MnSi3O8", "space_group": "P1", "property": "relaxed structure and formation energy", "method": {"name": "r²SCAN+U (U = 1.7 eV on Mn)", "program": "dft", "known_error": "On oxides and halides with a U in our tests, it missed measured formation enthalpies by 0.03 eV per atom and volumes by 1% on average. Its competing phases and elements may have used any of our builds. Put on one zero, their energies agreed within 0.13 meV per atom in nine of ten, but about one magnetic run in fifty ended in another state."}, "notes": ["A learned potential took the relaxation's first steps, and DFT finished it. No distortion of lower symmetry was looked for, except any that an order of spins or orbitals brings, so the crystal may be unstable against one.", "The hull is built from a list of measured and predicted phases of these elements, in the same method. Most of those were relaxed by a learned potential and then loosely by DFT, which in a few left the potential's cell as it was.", "The energies of the metals with a U, and of O₂, F₂ and Cl₂, each have a shift that is fitted to measured formation enthalpies.", "A label such as K1 counts that element's sites, in the structure's order.", "The formation energy is relative to bcc K, Mn's fitted energy, diamond Si and O₂'s fitted energy.", "Our list of phases has no other structure of this formula, so none was compared.", "In our tests on oxides of divalent Mn or Ni, the gap in r²SCAN with a U was mostly too narrow, by up to 1.8 eV.", "r²SCAN+U can choose the wrong magnetic order, or give one to a crystal that really has none."], "caution": "Some of these results are doubtful; see the notes after them.", "structure": {"cell": {"a": 5.164, "b": 6.803, "c": 6.847, "alpha": 78.61, "beta": 68.37, "gamma": 68.12}, "sites": [["K", "1a", 0, 0, 0], ["K", "1a", 0.0672, 0.3796, 0.385], ["Mn", "1a", 0.7267, 0.5744, 0.961], ["Si", "1a", 0.3225, 0.7782, 0.4429], ["Si", "1a", 0.3914, 0.3961, 0.7782], ["Si", "1a", 0.6586, 0.983, 0.5867], ["O", "1a", 0.0048, 0.9703, 0.459], ["O", "1a", 0.1264, 0.3772, 0.9877], ["O", "1a", 0.2674, 0.6368, 0.6663], ["O", "1a", 0.4238, 0.643, 0.2493], ["O", "1a", 0.4593, 0.2345, 0.5978], ["O", "1a", 0.5623, 0.8925, 0.4255], ["O", "1a", 0.6088, 0.8672, 0.8142], ["O", "1a", 0.6983, 0.3598, 0.808]], "relaxed_in": "r²SCAN+U (U = 1.7 eV on Mn)", "before_relaxation": {"source": "a guess, made by putting other elements into another crystal's structure, and relaxing or resizing it with learned potentials", "space_group": "P1", "cell": {"a": 5.152, "b": 6.805, "c": 6.853, "alpha": 78.56, "beta": 68.52, "gamma": 67.84}, "sites": [["K", "1a", 0, 0, 0], ["K", "1a", 0.0687, 0.3824, 0.3808], ["Mn", "1a", 0.7279, 0.5743, 0.9587], ["Si", "1a", 0.322, 0.7788, 0.4379], ["Si", "1a", 0.3936, 0.3988, 0.7749], ["Si", "1a", 0.6558, 0.9842, 0.5832], ["O", "1a", 0.0017, 0.9693, 0.4517], ["O", "1a", 0.1299, 0.38, 0.9848], ["O", "1a", 0.2685, 0.6389, 0.6618], ["O", "1a", 0.4283, 0.6416, 0.245], ["O", "1a", 0.4584, 0.2367, 0.5966], ["O", "1a", 0.5558, 0.897, 0.4223], ["O", "1a", 0.6108, 0.8659, 0.8098], ["O", "1a", 0.703, 0.3625, 0.8031]]}}, "values": {"formation_energy_eV_per_atom": -2.799, "energy_above_hull_meV_per_atom": 4, "band_gap_eV": 3.07, "gap_is_direct": true, "least_direct_gap_eV": 3.07, "density_g_per_cm3": 2.77, "volume_Å3_per_atom": 14.79, "magnetic_order": "ferromagnetic", "kind_of_order_is_decided_in_this_method": false, "net_moment_μB_per_formula_unit": 5.0, "dimensions_of_bonding": 3, "is_polar": true, "nearest_neighbours_Å": {"Si–O": 1.58, "Mn–O": 2.03, "K–O": 2.63}, "neighbours": {"K1": "8 O at 2.75 to 3.28 Å [1 more O at 3.47 Å]", "K2": "10 O (5 at 2.63 to 2.85 and 5 at 3.36 to 3.51 Å) [1 more O at 3.73 Å]", "Mn": "4 O (3 at 2.03 and 1 at 2.05 Å) [MnO₄, with angles of 92 to 131°]", "Si1, Si2 and Si3": "4 O at 1.58 to 1.67 Å [SiO₄ tetrahedron, angles 103 to 116°]", "O1": "2 Si at 1.65 Å (132° apart) and 2 K at 2.85 and 3.12 Å", "O2 and O8": "1 Si at 1.59 to 1.60 Å, 1 Mn at 2.03 to 2.05 Å (Si–O–Mn 111 to 119°) and 2 K at 2.63 to 2.85 Å", "O3": "2 Si at 1.63 and 1.66 Å (143° apart) and 1 K at 3.25 Å", "O4 and O7": "1 Si at 1.58 Å, 1 Mn at 2.03 Å (Si–O–Mn 141 to 144°) and 2 K (1 at 2.78 to 2.83 and 1 at 3.20 to 3.28 Å)", "O5": "2 Si at 1.63 and 1.67 Å (127° apart) and 1 K at 2.70 Å", "O6": "2 Si at 1.65 and 1.66 Å (138° apart) and 3 K (1 at 3.11, 1 at 3.38 and 1 at 3.48 Å)"}, "shortest_distances_of_other_pairs_Å": {"Si–Si": 2.96, "Mn–Si": 3.03, "K–Si": 3.51, "K–Mn": 3.62}, "lowest_mixture_of_other_formulas": [{"formula": "K2MnSi4O10", "space_group": "P-1", "share_of_atoms": 0.405, "formation_energy_eV_per_atom": -2.874, "structure_is_by_analogy": true}, {"formula": "K2Mn2Si3O9", "space_group": "Pc", "share_of_atoms": 0.381, "formation_energy_eV_per_atom": -2.718, "structure_is_from": "OQMD"}, {"formula": "K2Si2O5", "space_group": "P2_1/c", "share_of_atoms": 0.214, "formation_energy_eV_per_atom": -2.821, "structure_is_by_analogy": true}], "energy_above_that_mixture_meV_per_atom": 4}, "notes_on_the_results": {"notes": ["Another state ties with parallel spins, which are shown by convention.", "The lowest orders that were compared lie within 1 meV per magnetic atom of each other, so in this method the crystal would order only below about 10 K, if at all, unless other pairs of spins couple more strongly.", "Through its 4 O, Mn shares corners with 4 Si. Through their 4 O, Si1 and Si3 each share corners with 1 Mn and 3 Si (Si–O–Si 127 to 143°). Through its 4 O, Si2 shares corners with 2 Mn and 2 Si (Si–O–Si 127 to 143°). That count leaves out K.", "The K₂Si₂O₅ in the mixture lies 4 meV per atom below a measured form, which is in space group Cc (COD 2003026).", "The relaxed crystal is itself among the listed phases, one built by analogy with a form of K₂ZnSi₃O₈.", "The magnetic order is undecided, since the lowest states are too close to rank with confidence.", "The gap depends on the order: in r²SCAN+U and on the same k-points, another state, with opposed spins and no net moment, has a gap that is 0.20 eV wider.", "Occupations of the d shells' natural orbitals, out of 1 for each spin, with U = 1.7 eV on Mn: Mn, majority 1.00, 0.99 × 3, 0.98 and minority 0.09, 0.07, 0.06, 0.04, 0.03.", "The band gap is direct, at Γ. Both edges of the gap belong to the majority spin."]}, "run_times": {"relaxation_and_ground_state": ["The learned potential PET-OMat, first guess at the structure, which DFT may not use (14 atoms): 12 s on 4 vCPUs (AMD EPYC).", "r²SCAN+U single point, 18 runs (spin-polarised): from 5 s (14 atoms, 72 k-points, light settings) to 86 s (28 atoms, 120 k-points) on 16 vCPUs, summing to 5.2 min.", "r²SCAN+U relaxation (14 atoms, 60 k-points, spin-polarised, 6 steps): 32 s on 16 vCPUs (Intel Xeon).", "r²SCAN+U single point with band energies, 2 runs (14 atoms, 240 k-points, spin-polarised): 17 s (bands at 7 k-points) and 23 s (bands at 149 k-points) on 16 vCPUs (AMD EPYC).", "Together these used 1.7 vCPU-hours."]}}